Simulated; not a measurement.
{"formula": "Rb3DySc2Te6", "space_group": "C2/m", "property": "orbital make-up of the electronic states", "method": {"name": "r²SCAN+rVV10, with Löwdin's projections of the states", "program": "our DFT code", "known_error": "In our tests on 61 crystals, our DFT code and VASP agreed within 0.05 eV on a centre and 1 point on a share nine times in ten, but another choice of orbitals often changes a share by 10 to 60% of itself, and typically moves a centre by 0.1 eV, or by 0.3 for an early metal's d and 0.7 for a metal's p."}, "notes": ["Our DFT code projects the states on free atoms' orbitals, made orthogonal by Löwdin's method, and our own script averages over energy, so counts and shares are approximate.", "A shell's centre is the mean energy of the middle 80% of its filled states, over all its element's atoms, and its marks are the means around their 10% and 90% points. Its count includes its share of the bonds, so a formally empty shell has one too.", "Energies are from the valence-band top, and states are counted down to −17 eV. A shell may have gaps between its marks, so its centre is a mean and needn't be a level. Weight in a distant band can pull a mark far out, and the centre too.", "The shares of the highest filled and the lowest empty state are means over any states that are degenerate with them. Those within 0.3 eV can differ, since a flatter band nearby can outweigh that state.", "The rest of the states lies in shells that aren't named, such as most elements' outer s, or in no orbital, as between the atoms. Most metals' empty p shells aren't projected on, so their neighbours' counts and shares take in part of that weight.", "The d shells of Dy and Sc are wide enough to take in part of the neighbours' states, so their weight in the filled states can be too high.", "These states are calculated without spin–orbit coupling, which would split Rb 4p and Te 5p.", "The remaining notes are on the crystal's structure and ground state.", "Dy is calculated as trivalent, with its 4f electrons held in the core, so their moment and levels are left out. Its PAW file is pslibrary's, regenerated with an added f projector that was set by agreement with VASP.", "The ground state leaves out spin–orbit coupling, which may narrow its gap.", "The gap in r²SCAN+rVV10 is typically 20 to 30% too narrow, by our tests."], "structure": {"cell": {"a": 7.555, "b": 13.083, "c": 8.775, "beta": 106.69}, "sites": [["Rb", "2a", 0, 0, 0], ["Rb", "4g", 0, 0.3372, 0], ["Dy", "2d", 0, 0.5, 0.5], ["Sc", "4h", 0, 0.1672, 0.5], ["Te", "4i", 0.2203, 0, 0.6936], ["Te", "8j", 0.2373, 0.3279, 0.6953]], "relaxed_in": "r²SCAN+rVV10", "starting_structure": "a calculated one from the Alexandria database"}, "values": {"filled_shells": {"Rb 4p": {"electrons_per_atom": 6.0, "centre_eV": -11.5, "lower_mark_eV": -11.7, "upper_mark_eV": -11.0}, "Dy 5d": {"electrons_per_atom": 1.9, "centre_eV": null, "lower_mark_eV": null, "upper_mark_eV": -1.3}, "Sc 3d": {"electrons_per_atom": 1.6, "centre_eV": null, "lower_mark_eV": null, "upper_mark_eV": -1.2}, "Te 5s": {"electrons_per_atom": 1.8, "centre_eV": -10.3, "lower_mark_eV": -11.2, "upper_mark_eV": -9.8}, "Te 5p": {"electrons_per_atom": 4.9, "centre_eV": -1.93, "lower_mark_eV": -3.2, "upper_mark_eV": -0.8}}, "shares_within_0.3_eV_of_the_valence_band_top_percent": {"Te 5p": 94, "Sc 3d": 3, "Dy 5d": 1, "the rest": 2}, "shares_within_0.3_eV_of_the_conduction_band_bottom_percent": {"Sc 3d": 65, "Dy 5d": 16, "Te 5p": 6, "the rest": 12}, "shares_of_the_highest_filled_state_percent": {"Te 5p": 98, "the rest": 1}, "shares_of_the_lowest_empty_state_percent": {"Sc 3d": 60, "Dy 5d": 19, "Te 5p": 4, "the rest": 16}}, "ground_state": {"method": "r²SCAN+rVV10", "program": "our DFT code", "energy_above_hull_meV_per_atom": 4, "magnetic_order_without_4f_moments": "none"}, "notes_on_the_results": {"notes": ["Part of Dy 5d lies far down, among the s bands, which pull its lower mark down to −9.3 eV, and can pull its centre too, which comes out at −2.73 eV, so neither is given as a value.", "Part of Sc 3d lies far down, among the s bands, which pull its lower mark down to −6.2 eV, and can pull its centre too, which comes out at −1.97 eV, so neither is given as a value.", "The highest energy at which Rb 4p holds most of the states is −11.30 eV, and the next band begins 0.10 eV above that."]}, "run_times": {"this_property": ["Our DFT code, r²SCAN+rVV10 single point with density of states (12 atoms, 48 k-points, 567-point k-mesh for the density of states): 50 s on 16 vCPUs (Intel Xeon)."]}}